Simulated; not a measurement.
{"formula": "ZrCrCo4", "space_group": "F-43m", "property": "optical response and colour of a metal", "method": {"name": "r²SCAN", "program": "dft", "known_error": "In our tests on 21 metals, its reflectance near 633 nm missed the measured one by 4 percentage points in the median, but by 19 to 28 in copper, TiN and AuAl₂, and in an earlier test by 38 in VN."}, "notes": ["The spectrum is that of independent particles, without local fields or spin–orbit coupling. The free electrons' damping isn't calculated, but taken as 0.1 eV. The transitions between bands are smeared by 0.1 eV, and their lifetimes, which would smooth peaks and dips, are left out.", "A reflectance is a flat surface's at normal incidence, and the colour is that of its mirror reflection in daylight. They and ε are means over polarisations. The film is free-standing and has that mean ε, and the sunlight is AM1.5G. The sphere is far smaller than the wavelength, and a value for a range is a mean over photon energy.", "These are the figures of the magnetic order that is given, and can change much with that order. The plasma energy and colour can be far off if the moments are false.", "The lowest plasmon is taken as the first energy at which ε₁ rises through zero with an ε₂ under 2, or under 5 if that zero is sharp. The strongest peak of energy loss can lie far higher. Over 8 eV ε₁ often grazes zero, so the plasmon can be many eV wide, and another zero could have counted. Its energy hasn't been tested against measurement.", "The remaining notes are on the crystal's structure and ground state.", "r²SCAN puts the magnetic metals Cr, Fe and Co too low in energy beside many of their compounds, so one that has been made can seem unstable, most of all where that element is among its competing phases.", "r²SCAN can give a metal moments that are too large, or that the real one lacks, and can choose the wrong order."], "structure": {"cell": {"a": 6.811}, "sites": [["Zr", "4a", 0, 0, 0], ["Cr", "4c", 0.25, 0.25, 0.25], ["Co", "16e", 0.6248, 0.6248, 0.6248]], "relaxed_in": "r²SCAN", "starting_structure": "a calculated one from the Alexandria database"}, "values": {"unscreened_plasma_energy_of_free_electrons_eV": 3.56, "lowest_plasmon_eV": 9.56, "interband_onset_eV": null, "reflectance_percent": {"450 nm": 56, "550 nm": 61, "633 nm": 59, "650 nm": 59}, "permittivity_at_633_nm": {"ε1": 0.0, "ε2": 28}, "interband_ε2": {"0.5 eV": 61, "0.75 eV": 41, "1 eV": 43, "1.25 eV": 53, "1.5 eV": 33, "2 eV": 28, "3 eV": 18, "5 eV": 9.3}, "colour_CIELAB": {"L*": 82, "a*": -2, "b*": 3, "C*": 3}, "sunlight_absorbed_by_an_opaque_piece_percent": 38, "daylight_through_a_10_nm_film_percent": 17, "absorption_of_a_small_sphere_in_water_um2_per_um3": {"400 to 700 nm": 12, "700 to 1350 nm": 3.7}, "mean_interband_ε2_from_800_to_2500_nm": 45}, "ground_state": {"method": "r²SCAN", "program": "dft", "energy_above_hull_meV_per_atom": 51, "magnetic_order": "ferromagnetic"}, "notes_on_the_results": {"notes": ["The mean ε₁ first rises through zero at 0.78 eV, but with an ε₂ of 40 that is too damped to count as a plasmon. The lowest zero that is sharp, or has little loss, is the plasmon at 9.56 eV.", "Up to 8 eV, the mean ε₂ of the transitions between bands has a local peak of 53 at 1.2 eV. It is already over 1 at 0.3 eV, the lowest energy that is looked at, so no onset is given. A clear window, in which it stays under 1 just above the plasmon, is looked for only where the plasmon lies under 5 eV.", "The absorption of a small sphere of it in water has no strong, clear peak between 0.5 and 5 eV, but rises to 58 μm² per μm³ by 5 eV. The sphere's plasmon needs ε₁ near −3.5 and a small ε₂."]}, "run_times": {"this_property": ["r²SCAN single point with independent-particle optics (6 atoms, 10×10×10 k-mesh, 109 bands, k·p interpolation between the k-points, spin-polarised): 63 s on 4 vCPUs (AMD EPYC)."]}}